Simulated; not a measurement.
{"subject": "a clean grain boundary", "material": "Au (fcc)", "boundary": "Σ11 (441)/(-2-25)[1-10] asymmetric tilt boundary", "method": "Plane-wave PAW DFT in our DFT code, at 0 K, without vibrations or spin–orbit coupling. The cell is a periodic bicrystal of 76 atoms, with two equivalent boundaries about 14 Å apart. r²SCAN relaxed its atoms (to 0.01 eV/Å, from a shaken start in place of the program's test for saddles) and its third vector, with the other two held at r²SCAN's bulk lattice. The boundary's energy is the bicrystal's excess over the perfect crystal, on the same k-points in the plane. The work of separation is the energy to part one boundary into two faces in the same repeat, so it has no plastic work and no larger reconstruction. The faces are as the cut leaves them, and may keep part of the boundary. r²SCAN relaxed the faces on a coarser mesh, and their energy is on the bicrystal's. The values in PBEsol and RPBE are single points on r²SCAN's structures, scaled evenly to each method's own bulk volume. The bicrystal's mesh has 96 k-points, a Gaussian smearing of 0.15 eV is extrapolated to none, and the smooth cutoff's middle is 450 eV in r²SCAN, 450 eV in PBEsol and 450 eV in RPBE. The search for lower electronic states was on for these energies.", "search": "Potentials only proposed the structures. 2,600 trials, many with annealing, varied the grains' slide and the boundary's number of atoms, in repeats of up to 2 coincidence cells. Most ran on the learned potential NEP89, and the learned potential PET-MAD ranked the best. The first two searches, which were independent, ended on the same energy. r²SCAN relaxed 4 candidates, and this is the lowest that ended soundly, or the simplest within 0.003 J/m² plus 0.7% of it. The cut is the weakest that the potential found among 55 flat and wavy ones, with the two weakest compared in r²SCAN.", "lab_check": "This sort missed its lab check, of clean boundaries in metals. The median of three of our higher-energy boundaries stood for a polycrystal. The energies were measured hot, and ours are at 0 K. Works of separation are unchecked.", "our_tests": "These are of samples from all our crystals. Of 62 boundaries searched again, about three times as long and from other seeds, 4 fell by 3 to 5% in energy and no other by over 1%. In 30, grains 1.7 times as thick changed the energy by 1.3% on average (at most 6.5%), and the excess volume by 0.03 Å (10% of its mean). Relaxing 13 again, with no symmetry and the program's own tolerances and test for saddles, left 12 within 0.5%, while one grain of the other transformed. On six, VASP's r²SCAN was within 3% of our DFT code's in the work of separation, and in the energy within 4%, or 0.003 J/m² for a twin of 0.02.", "doubts": ["Some of these results are doubtful; see the notes after them."], "geometry": {"disorientation_deg": 50.5, "lower_grain's_directions": {"x": "[1-10]", "y": "[11-8]"}, "r²SCAN_lattice_constants_A": [4.124, 4.124, 4.124], "in_series": ["the misorientation of the (113) twin, on other planes through [1-10], at 54.7° (the plane's inclination to (113))"]}, "boundary_energy_J_m2": {"r²SCAN": 0.321, "PBEsol": 0.422, "RPBE": 0.266}, "work_of_separation_J_m2": {"r²SCAN": 1.71, "PBEsol": 1.93, "RPBE": 0.97}, "agreement": "The methods agree on the sign of the boundary's energy, and span 49% of r²SCAN's value. The methods agree on the sign of the work of separation, and span 56% of r²SCAN's value.", "r²SCAN_plain_faces": {"about": "r²SCAN relaxed the perfect crystal's slab, 14 Å thick or more and in its smallest repeat, at the flat cut on this plane that the potential found weakest. Where the grains' planes differ, it's the mean of their two slabs. The work to those faces is the work of that cleaving less the boundary's energy.", "work_of_cleaving_the_perfect_crystal_J_m2": 2.08, "work_of_separation_to_those_faces_J_m2": 1.76}, "r²SCAN_form": {"about": "A bond joins atoms within 3.52 Å. An atom is disturbed if its nearest shells, of twelve or more atoms, lie, as a root mean square, over a tenth of the shortest bond from their places in either grain. A hole's radius is the distance from its middle to the nearest nucleus. Counts are for one boundary.", "excess_volume_A3_per_A2": 0.24, "repeat_in_coincidence_cells": 1, "repeat's_area_A2": 48.9, "the_boundary's_plane_is": "no mirror or glide plane", "disturbed_atoms_per_nm2": 28.7, "net_bonds_missing_per_nm2": 12.3, "bonds_cut_in_separation_per_nm2": 40.9, "shortest_distances_A": {"bicrystal": {"Au–Au": 2.71}, "bulk": {"Au–Au": 2.92}}, "roomiest_hole's_radius_A": {"bicrystal": 2.34, "bulk": 2.06}}, "r²SCAN_sites": {"about": "The 12 most disturbed of the boundary's unlike sites, and then the bulk's.", "columns": ["element", "height_over_the_boundary_A", "in_each_repeat", "bonds", "shortest_bond_A", "mean_bond_A", "voronoi_volume_A3", "bader_charge_e"], "rows": [["Au", 0.28, 1, 11, 2.78, 2.89, 17.6, -0.01], ["Au", 1.38, 1, 11, 2.87, 2.94, 19.0, 0.0], ["Au", -1.25, 1, 11, 2.85, 2.95, 19.2, 0.01], ["Au", -0.95, 1, 12, 2.82, 2.92, 17.6, 0.0], ["Au", 0.37, 1, 10, 2.71, 2.87, 18.6, -0.01], ["Au", -2.33, 1, 10, 2.71, 2.85, 18.1, -0.02], ["Au", 2.38, 1, 11, 2.8, 2.86, 17.1, -0.01], ["Au", 0.26, 1, 11, 2.73, 2.91, 18.2, 0.0], ["Au", -1.62, 1, 11, 2.73, 2.9, 17.9, 0.0], ["Au", 0.99, 1, 12, 2.82, 2.99, 18.9, 0.0], ["Au", 2.86, 1, 11, 2.84, 2.95, 18.9, 0.0], ["Au", -2.42, 1, 13, 2.92, 3.0, 18.4, 0.01], ["Au", "bulk", null, 12, 2.92, 2.92, 17.5, 0.0]]}, "r²SCAN_other_forms": [{"repeat_in_coincidence_cells": 1, "boundary_energy_J_m2": 0.32, "excess_volume_A3_per_A2": 0.26}], "r²SCAN_structure": {"about": "The relaxed bicrystal, in Cartesian Å. One boundary lies at z = 13.88, and the other at about 0.", "cell": [[2.916, 0.0, 0.0], [0.0, 16.754, 0.0], [0.0, 6.069, 27.761]], "atoms": ["Au 1.46 1.59 0.07", "Au 0.00 7.10 0.15", "Au 0.00 13.56 0.18", "Au 1.46 9.37 1.00", "Au 0.00 16.11 1.39", "Au 1.46 5.11 1.69", "Au 0.00 11.57 2.06", "Au 1.46 1.42 2.77", "Au 1.46 13.98 2.86", "Au 0.00 7.56 2.89", "Au 0.00 3.64 3.64", "Au 1.46 9.86 3.92", "Au 0.00 16.18 4.29", "Au 1.46 5.84 4.69", "Au 0.00 12.22 4.83", "Au 1.46 1.83 5.51", "Au 0.00 8.10 5.74", "Au 1.46 14.43 5.96", "Au 0.00 4.10 6.57", "Au 1.46 10.41 6.72", "Au 0.00 16.75 7.16", "Au 1.46 6.34 7.59", "Au 0.00 12.65 7.75", "Au 1.46 2.33 8.35", "Au 0.00 8.65 8.57", "Au 1.46 14.93 8.81", "Au 0.00 4.53 9.49", "Au 1.46 10.91 9.63", "Au 0.00 17.33 10.03", "Au 1.46 6.89 10.40", "Au 0.00 13.11 10.67", "Au 0.00 9.20 11.43", "Au 1.46 2.77 11.46", "Au 1.46 15.33 11.55", "Au 0.00 5.18 12.26", "Au 1.46 11.64 12.63", "Au 0.00 17.40 12.93", "Au 1.46 7.38 13.32", "Au 0.00 3.20 14.14", "Au 0.00 9.65 14.16", "Au 1.46 15.17 14.25", "Au 0.00 12.84 14.87", "Au 0.00 5.86 15.27", "Au 1.46 17.81 15.44", "Au 1.46 10.79 16.26", "Au 1.46 3.69 16.61", "Au 0.00 15.60 16.66", "Au 0.00 8.36 16.74", "Au 1.46 13.36 17.58", "Au 1.46 6.21 17.89", "Au 0.00 18.22 17.91", "Au 0.00 11.12 18.65", "Au 1.46 15.96 19.11", "Au 0.00 20.76 19.15", "Au 1.46 8.76 19.35", "Au 0.00 13.73 20.17", "Au 1.46 18.52 20.41", "Au 0.00 6.54 20.46", "Au 1.46 11.41 21.04", "Au 0.00 16.28 21.62", "Au 1.46 21.06 21.67", "Au 0.00 9.10 21.91", "Au 1.46 14.06 22.73", "Au 0.00 18.81 22.93", "Au 1.46 6.87 22.97", "Au 0.00 11.70 23.43", "Au 0.00 21.36 24.17", "Au 1.46 16.61 24.19", "Au 1.46 9.46 24.50", "Au 0.00 14.46 25.33", "Au 0.00 7.22 25.42", "Au 1.46 19.13 25.47", "Au 1.46 12.03 25.82", "Au 1.46 21.77 26.64", "Au 0.00 16.96 26.81", "Au 0.00 9.99 27.20"]}, "notes_on_the_results": {"doubts": ["A lower candidate was set aside, since its grains had distorted to their middles or its relaxation hadn't ended.", "With all its atoms free, the cleaved cell's thin grains or its second boundary changed, and r²SCAN's work of separation was 1.65 J/m². So the half of it around that boundary was held, which can leave the work a few per cent high.", "On the final mesh the cleaved cell has a force of 0.2 eV/Å left, counting its held atoms.", "The grains are distorted even in their middles (an atom's neighbours lie up to 0.18 Å from their places), so the two boundaries interact. ", "Its other forms may differ from it only in their grains' thickness."]}, "run_times": ["search for the boundary's low forms, on the learned potential NEP89 (in LAMMPS) and the learned potential PET-MAD, 2 runs: 789 to 807 s each on 16 vCPUs (AMD EPYC).", "r²SCAN relaxation of the bulk, in our DFT code (1 atoms): 11 s on 16 vCPUs (AMD EPYC).", "r²SCAN relaxation of one form of the boundary, with single points of it and of the perfect crystal, in our DFT code, 4 runs (76 to 77 atoms): 341 to 1,247 s each on 16 vCPUs (AMD EPYC, AMD EPYC 9R45, Intel Xeon).", "r²SCAN single points of the bicrystal and the perfect crystal, in our DFT code, 2 runs (39 to 76 atoms): 103 to 128 s each on one H100.", "search for the weakest cut, on the learned potential PET-MAD, 2 runs (76 atoms): 104 to 216 s each on 16 vCPUs (AMD EPYC).", "r²SCAN relaxation and single point of the cleaved cell, in our DFT code, 5 runs (39 to 76 atoms): 32 to 46 s each on one H100.", "PBEsol relaxation of the bulk, in our DFT code (1 atoms): 11 s on 16 vCPUs (AMD EPYC).", "PBEsol single points of the bicrystal and the perfect crystal, in our DFT code (76 atoms): 71 s on one H100.", "PBEsol single point of the cleaved cell, in our DFT code (76 atoms): 26 s on one H100.", "RPBE relaxation of the bulk, in our DFT code (1 atoms): 11 s on 16 vCPUs (AMD EPYC).", "RPBE single points of the bicrystal and the perfect crystal, in our DFT code (76 atoms): 77 s on one H100.", "RPBE single point of the cleaved cell, in our DFT code (76 atoms): 25 s on one H100.", "search for the perfect crystal's weakest flat cut, on the learned potential PET-MAD (39 atoms): 48 s on 8 vCPUs (AMD EPYC).", "r²SCAN relaxation and single point of the cleaved cell, in our DFT code (39 atoms): 1,708 s on 16 vCPUs (Intel Xeon)."]}